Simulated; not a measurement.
{"series": "The ions of RuCp₂₋ₙClₙ, in the gas", "what_changes": "the number of Cp ligands that Cl replaces, n", "about": "These values are gathered from the members' own records, and the series may have further members that aren't given here. A pair of members is compared in the methods that have both. The methods disagree on it if two put it in opposite orders, each by more than any stated margin, and it's otherwise too close to tell if one is within that margin. Signs are counted likewise. A percentage is null where the mean size is within the margin. Agreement between methods doesn't show that they're right.", "quantities": [{"quantity": "the vertical ionisation energy, in eV", "methods_and_checks": ["Single points in PySCF, in a triple-zeta basis with diffuse functions (quadruple zeta for CCSD(T)), on ωB97X-D3(BJ) structures, with a shared spin–orbit shift and, unless the value is vertical, zero-point energy. A member may never have been made. The check that follows covers only the members that are marked as within it. On 24 measured vertical ionisation energies of transition metals' compounds (d⁰ and d¹⁰ halides and oxides, metallocenes and two carbonyls), ωB97M-V is off by a mean of 0.22 eV (2.3%), which passes the limit of 5% that was set beforehand, as do its trends."], "members": [{"member": "RuCp2", "note": "It's within the check.", "ωB97M-V": 7.31, "PBE0-D3(BJ)": 7.28, "r²SCAN-D4": 7.34, "B2GP-PLYP-D3(BJ)": 7.46}, {"member": "RuCpCl", "ωB97M-V": 7.95, "PBE0-D3(BJ)": 7.78, "r²SCAN-D4": 7.71, "B2GP-PLYP-D3(BJ)": 7.87, "CCSD(T)": 8.03}, {"member": "RuCl2", "ωB97M-V": 10.28, "PBE0-D3(BJ)": 9.93, "r²SCAN-D4": 9.69, "B2GP-PLYP-D3(BJ)": 9.98, "CCSD(T)": 9.99}], "agreement": {"margin": 0.05, "all methods": {"on_each_member's_sign": {"agree": 3, "disagree": 0}, "on_each_pair's_order": {"agree": 3, "disagree": 0}}, "PBE0-D3(BJ) against ωB97M-V": {"on_each_member's_sign": {"agree": 3, "disagree": 0}, "on_each_pair's_order": {"agree": 3, "disagree": 0}, "mean_difference": -0.183, "mean_absolute_difference_as_percent_of_the_mean_size": 2.2, "mean_absolute_difference_in_changes_between_members_as_percent_of_their_mean_size": 10.8}, "r²SCAN-D4 against ωB97M-V": {"on_each_member's_sign": {"agree": 3, "disagree": 0}, "on_each_pair's_order": {"agree": 3, "disagree": 0}, "mean_difference": -0.267, "mean_absolute_difference_as_percent_of_the_mean_size": 3.4, "mean_absolute_difference_in_changes_between_members_as_percent_of_their_mean_size": 20.9}, "B2GP-PLYP-D3(BJ) against ωB97M-V": {"on_each_member's_sign": {"agree": 3, "disagree": 0}, "on_each_pair's_order": {"agree": 3, "disagree": 0}, "mean_difference": -0.0767, "mean_absolute_difference_as_percent_of_the_mean_size": 2.1, "mean_absolute_difference_in_changes_between_members_as_percent_of_their_mean_size": 15.2}, "CCSD(T) against ωB97M-V": {"on_each_member's_sign": {"agree": 2, "disagree": 0}, "on_each_pair's_order": {"agree": 1, "disagree": 0}, "mean_difference": -0.105, "mean_absolute_difference_as_percent_of_the_mean_size": 2.0, "mean_absolute_difference_in_changes_between_members_as_percent_of_their_mean_size": 15.9}}}, {"quantity": "the adiabatic ionisation energy, in eV", "methods_and_checks": ["Single points in PySCF, in a triple-zeta basis with diffuse functions (quadruple zeta for CCSD(T)), on ωB97X-D3(BJ) structures, with a shared spin–orbit shift and, unless the value is vertical, zero-point energy. A member may never have been made. Each ion has the lowest form that any start reached. Other isomers weren't searched for, and may lie lower. The check that follows covers only the members that are marked as within it. On 23 measured adiabatic ionisation energies of transition metals' compounds (small oxides, carbonyls, Cp compounds and three monofluorides), ωB97M-V is off by a mean of 0.22 eV (2.9%), which passes the limit of 5% that was set beforehand, as do its trends."], "members": [{"member": "RuCp2", "ωB97M-V": 7.14, "PBE0-D3(BJ)": 7.13, "r²SCAN-D4": 7.13, "B2GP-PLYP-D3(BJ)": 7.29}, {"member": "RuCpCl", "ωB97M-V": 7.79, "PBE0-D3(BJ)": 7.63, "r²SCAN-D4": 7.56, "B2GP-PLYP-D3(BJ)": 7.67, "CCSD(T)": 7.86}, {"member": "RuCl2", "ωB97M-V": 9.78, "PBE0-D3(BJ)": 9.65, "r²SCAN-D4": 9.43, "B2GP-PLYP-D3(BJ)": 9.64, "CCSD(T)": 9.78}], "agreement": {"margin": 0.05, "all methods": {"on_each_member's_sign": {"agree": 3, "disagree": 0}, "on_each_pair's_order": {"agree": 3, "disagree": 0}}, "PBE0-D3(BJ) against ωB97M-V": {"on_each_member's_sign": {"agree": 3, "disagree": 0}, "on_each_pair's_order": {"agree": 3, "disagree": 0}, "mean_difference": -0.1, "mean_absolute_difference_as_percent_of_the_mean_size": 1.2, "mean_absolute_difference_in_changes_between_members_as_percent_of_their_mean_size": 5.7}, "r²SCAN-D4 against ωB97M-V": {"on_each_member's_sign": {"agree": 3, "disagree": 0}, "on_each_pair's_order": {"agree": 3, "disagree": 0}, "mean_difference": -0.197, "mean_absolute_difference_as_percent_of_the_mean_size": 2.4, "mean_absolute_difference_in_changes_between_members_as_percent_of_their_mean_size": 12.9}, "B2GP-PLYP-D3(BJ) against ωB97M-V": {"on_each_member's_sign": {"agree": 3, "disagree": 0}, "on_each_pair's_order": {"agree": 3, "disagree": 0}, "mean_difference": -0.0367, "mean_absolute_difference_as_percent_of_the_mean_size": 1.7, "mean_absolute_difference_in_changes_between_members_as_percent_of_their_mean_size": 11.0}, "CCSD(T) against ωB97M-V": {"on_each_member's_sign": {"agree": 2, "disagree": 0}, "on_each_pair's_order": {"agree": 1, "disagree": 0}, "mean_difference": 0.035, "mean_absolute_difference_as_percent_of_the_mean_size": 0.4, "mean_absolute_difference_in_changes_between_members_as_percent_of_their_mean_size": 3.5}}}, {"quantity": "the adiabatic electron affinity, in eV", "methods_and_checks": ["Single points in PySCF, in a triple-zeta basis with diffuse functions (quadruple zeta for CCSD(T)), on ωB97X-D3(BJ) structures, with a shared spin–orbit shift and, unless the value is vertical, zero-point energy. A member may never have been made. Each ion has the lowest form that any start reached. Other isomers weren't searched for, and may lie lower. The check that follows covers only the members that are marked as within it. On 36 measured adiabatic electron affinities of transition metals' compounds (mostly oxides and carbonyls, with only two halides), ωB97M-V is off by a mean of 0.20 eV (9.8%), which passes the limit of 12% that was set beforehand, as do its trends."], "members": [{"member": "RuCp2", "note": "No form of RuCp2⁻ was found that holds its electron and lies less than 1 eV above RuCp2, in ωB97X-D3(BJ) and without zero-point energy."}, {"member": "RuCpCl", "note": "The quartet of RuCpCl⁻ lies too close to its doublet to be sure of its spin.", "ωB97M-V": 0.87, "PBE0-D3(BJ)": 0.79, "r²SCAN-D4": 0.81, "B2GP-PLYP-D3(BJ)": 0.74, "CCSD(T)": 0.8}, {"member": "RuCl2", "ωB97M-V": 2.74, "PBE0-D3(BJ)": 2.48, "r²SCAN-D4": 2.47, "B2GP-PLYP-D3(BJ)": 2.67, "CCSD(T)": 2.65}], "agreement": {"margin": 0.05, "all methods": {"on_each_member's_sign": {"agree": 2, "disagree": 0}, "on_each_pair's_order": {"agree": 1, "disagree": 0}}, "PBE0-D3(BJ) against ωB97M-V": {"on_each_member's_sign": {"agree": 2, "disagree": 0}, "on_each_pair's_order": {"agree": 1, "disagree": 0}, "mean_difference": -0.17, "mean_absolute_difference_as_percent_of_the_mean_size": 9.4, "mean_absolute_difference_in_changes_between_members_as_percent_of_their_mean_size": 9.6}, "r²SCAN-D4 against ωB97M-V": {"on_each_member's_sign": {"agree": 2, "disagree": 0}, "on_each_pair's_order": {"agree": 1, "disagree": 0}, "mean_difference": -0.165, "mean_absolute_difference_as_percent_of_the_mean_size": 9.1, "mean_absolute_difference_in_changes_between_members_as_percent_of_their_mean_size": 11.2}, "B2GP-PLYP-D3(BJ) against ωB97M-V": {"on_each_member's_sign": {"agree": 2, "disagree": 0}, "on_each_pair's_order": {"agree": 1, "disagree": 0}, "mean_difference": -0.1, "mean_absolute_difference_as_percent_of_the_mean_size": 5.5, "mean_absolute_difference_in_changes_between_members_as_percent_of_their_mean_size": 3.2}, "CCSD(T) against ωB97M-V": {"on_each_member's_sign": {"agree": 2, "disagree": 0}, "on_each_pair's_order": {"agree": 1, "disagree": 0}, "mean_difference": -0.08, "mean_absolute_difference_as_percent_of_the_mean_size": 4.4, "mean_absolute_difference_in_changes_between_members_as_percent_of_their_mean_size": 1.1}}}, {"quantity": "the peak of the total cross section for ionisation by electrons, in Å²", "methods_and_checks": ["The binary-encounter-Bethe (BEB) model, on PySCF's Hartree–Fock orbitals with its threshold moved to DFT's ionisation energy, or on G₀W₀'s levels from ωB97X-D3(BJ). Both have core potentials beyond Ne. On 1 measured peak cross section of a transition metal's compound, BEB on Hartree–Fock's levels is off by 0.30 Å² (2.0%), but that is too few to judge."], "members": [{"member": "RuCp2", "BEB on Hartree–Fock's levels": 28.2, "BEB on G₀W₀'s levels": 32.2}, {"member": "RuCpCl", "BEB on Hartree–Fock's levels": 18.8, "BEB on G₀W₀'s levels": 22.0}, {"member": "RuCl2", "BEB on Hartree–Fock's levels": 10.7, "BEB on G₀W₀'s levels": 12.4}], "agreement": {"BEB on G₀W₀'s levels against BEB on Hartree–Fock's levels": {"on_each_member's_sign": {"agree": 3, "disagree": 0}, "on_each_pair's_order": {"agree": 3, "disagree": 0}, "mean_difference": 2.97, "mean_absolute_difference_as_percent_of_the_mean_size": 15.4, "mean_absolute_difference_in_changes_between_members_as_percent_of_their_mean_size": 13.1}}}, {"quantity": "the mean static electronic polarisability, in Å³", "methods_and_checks": ["ωB97M-V without its VV10 term, in PySCF, with all electrons in x2c-TZVPPall and diffuse functions. The polarisability is the electronic part alone, from the dipole in small static fields. The check that follows covers only the members that are marked as within it. On 16 measured polarisabilities (of hydrides, halides, three metallocenes and OsO4), ωB97M-V is off by a mean of 0.31 Å³ (3.6%), which passes the limit of 6% that was set beforehand, as do its trends."], "members": [{"member": "RuCp2", "note": "It's within the check.", "ωB97M-V": 19.5}, {"member": "RuCpCl", "ωB97M-V": 14.5}, {"member": "RuCl2", "ωB97M-V": 9.79}]}]}